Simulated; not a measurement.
{"formula": "Zr9Mo4Fe", "space_group": "P6_3/mmc", "property": "vacancy", "of": {"defect": "Mo vacancy", "charge": 0}, "method": {"name": "r²SCAN supercell, relaxed in a fixed cell", "program": "dft", "known_error": "In 25 pure metals the vacancy's energy was 0.3 eV from the measured one on average and up to 1.1 eV off; no alloy or metallic compound was checked, and of magnetic compounds only two oxides, whose O vacancies were 0.3 and 0.9 eV too high."}, "notes": ["An element's sites are numbered in the order in which the structure lists them.", "The remaining notes are on the crystal's structure and ground state.", "r²SCAN puts the magnetic metals Cr, Fe and Co too low in energy beside many of their compounds, so one that has been made can seem unstable, most of all where that element is among its competing phases.", "r²SCAN can give a metal moments that are too large, or that the real one lacks, and can choose the wrong order."], "caution": "The crystal's structure or ground state is in some doubt; see the notes after the results.", "values": {"formation_energy_with_its_atom_put_in_its_element_eV": null, "element_as": null, "change_of_net_moment_muB": null}, "structure": {"cell": {"a": 8.832, "c": 8.353}, "sites": [["Zr", "6h", 0.541, 0.082, 0.25], ["Zr", "12k", 0.2007, 0.4014, 0.0585], ["Mo", "2a", 0, 0, 0], ["Mo", "6h", 0.8902, 0.7804, 0.25], ["Fe", "2c", "1/3", "2/3", 0.25]], "relaxed_in": "r²SCAN", "starting_structure": "a calculated one from the Materials Project"}, "ground_state": {"method": "r²SCAN", "program": "dft", "energy_above_hull_meV_per_atom": 38, "magnetic_order": "ferromagnetic", "kind_of_order_is_decided_in_this_method": false}, "notes_on_the_results": {"notes": ["Its energy isn't settled. It changes the moments of atoms over 5.0 Å away by up to 0.4 μB, so the supercell has left the crystal's magnetic state. In a supercell of 84 atoms that repeats every 12.2 Å, the calculation gave 2.74 eV for the vacancy on Mo2, against bcc Mo (space group Im-3m). The cell's net moment changed by −1.82 μB. A lone vacancy's energy in this crystal may be very different, so nothing here counts as a value. A learned potential (PET-OMat) gave DFT its first guess.", "The remaining notes are on the crystal's structure and ground state.", "The magnetic order is undecided, since the lowest states are too close to rank with confidence."]}, "run_times": {"this_property": ["The learned potential PET-OMat, relaxations of a supercell with a vacancy (83 atoms, 2 defect positions): 36 s on 16 vCPUs (AMD EPYC).", "r²SCAN relaxation in a fixed cell, 3 runs (3×3×3 k-mesh, spin-polarised): from 5.2 min (83 atoms, 6 steps) to 14 min (84 atoms, 5 steps) on 16 vCPUs (Intel Xeon), summing to 31 min.", "r²SCAN single point, 5 runs (spin-polarised): from 59 s (28 atoms, 81 k-points) to 15 min (83 atoms, 108 k-points) on 16 vCPUs, summing to 31 min.", "Together these used 17 vCPU-hours.", "Its runs, timed or not, include those on the perfect crystal, but not any shared ones behind its element's energy."]}}